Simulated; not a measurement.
{"formula": "Tl3BSe3", "space_group": "P2_1/m", "property": "relaxed structure and formation energy", "method": {"name": "r²SCAN+rVV10", "program": "our DFT code", "known_error": "On compounds with a large volume per atom in our tests, it missed measured formation enthalpies by 0.06 eV per atom and volumes by 1.7% on average. Its competing phases and elements may have used one too. Put on one zero, their energies agreed within 0.13 meV per atom in nine of ten, but about one magnetic run in fifty ended in another state."}, "notes": ["The values with spin–orbit coupling rest on a further run, with no atom moved. All the others leave it out. In our tests on six compounds, our DFT code and VASP differed by 0.01 eV per atom on average in the coupling's effect on the formation energy.", "The hull is built from a list of measured and predicted phases of these elements, in the same method. Most of those were relaxed by a learned potential and then loosely by DFT, which in a few left the potential's cell as it was.", "Without spin–orbit coupling, which lowers free atoms of Tl, Pb, Bi and Po, the cohesive energy is too high.", "A label such as Tl1 counts that element's sites, in the structure's order.", "Our list of phases has no other structure of this formula, so none was compared.", "Without spin–orbit coupling, a narrow gap in r²SCAN+rVV10 of a compound of Sb, Te, Hg or Tl can be too wide as well as too narrow.", "With spin–orbit coupling a gap in r²SCAN+rVV10 is usually too narrow, so it needn't be nearer the real one than the gap without."], "values": {"formation_energy_eV_per_atom": -0.38, "energy_above_hull_meV_per_atom": 0, "cohesive_energy_eV_per_atom": 3.45, "band_gap_eV": 1.05, "gap_is_direct": false, "least_direct_gap_eV": 1.31, "density_g_per_cm3": 7.53, "volume_Å3_per_atom": 27.12, "magnetic_order": "none", "formation_energy_with_spin_orbit_eV_per_atom": -0.322, "band_gap_with_spin_orbit_eV": 0.91, "least_direct_gap_with_spin_orbit_eV": 0.96, "dimensions_of_bonding": 3, "is_polar": false, "nearest_neighbours_Å": {"B–Se": 1.96, "Tl–Se": 3.1}, "neighbours": {"Tl1": "6 Se at 3.10 to 3.61 Å and 1 B at 3.17 Å [1 more B at 3.56 Å]", "Tl2": "6 Se at 3.13 to 3.51 Å and 1 Tl at 3.70 Å [1 more Se at 3.89 Å]", "B": "3 Se at 1.96 Å and 1 Tl at 3.17 Å", "Se1": "1 B at 1.96 Å and 6 Tl at 3.22 to 3.61 Å", "Se2": "1 B at 1.96 Å and 6 Tl at 3.10 to 3.50 Å"}, "lowest_mixture_of_other_formulas": [{"formula": "Tl5Se3", "space_group": "P4/n", "share_of_atoms": 0.495, "formation_energy_eV_per_atom": -0.415, "structure_is_from": "the Materials Project"}, {"formula": "TlBSe2", "space_group": "R-3m", "share_of_atoms": 0.4, "formation_energy_eV_per_atom": -0.332, "structure_is_by_analogy": true}, {"formula": "Tl4B9Se9", "space_group": "P-1", "share_of_atoms": 0.105, "formation_energy_eV_per_atom": -0.33, "structure_is_by_analogy": true}], "energy_above_that_mixture_meV_per_atom": -7}, "measured": ["Measured at an unlisted temperature: a = 5.547 Å, b = 10.099 Å, c = 6.852 Å and β = 97.59° (Krebs and Hamann, Journal of the Less Common Metals, 1988; COD 1511327). The relaxed volume is 0.2% smaller. In the measured cell, the relaxed fractional coordinates put every atom within 0.07 Å of its measured place.", "Measured: volume 27.18 Å³/atom (diffraction)."], "structure": {"cell": {"a": 5.546, "b": 10.098, "c": 6.832, "beta": 97.01}, "sites": [["Tl", "2e", 0.1921, 0.25, 0.0201], ["Tl", "4f", 0.2679, 0.5571, 0.6672], ["B", "2e", 0.6071, 0.25, 0.7389], ["Se", "2e", 0.3106, 0.25, 0.5519], ["Se", "4f", 0.2456, 0.5822, 0.1669]], "relaxed_in": "r²SCAN+rVV10", "before_relaxation": {"source": "a measured one from the Crystallography Open Database", "space_group": "P2_1/m", "cell": {"a": 5.547, "b": 10.099, "c": 6.852, "beta": 97.59}, "sites": [["Tl", "2e", 0.1912, 0.25, 0.019], ["Tl", "4f", 0.2678, 0.5582, 0.6673], ["B", "2e", 0.601, 0.25, 0.746], ["Se", "2e", 0.3089, 0.25, 0.5488], ["Se", "4f", 0.2496, 0.5821, 0.1689]]}}, "notes_on_the_results": {"notes": ["DFT reaches this structure both by itself and after a learned potential has taken the relaxation's first steps. No distortion of lower symmetry was looked for, except any that an order of spins or orbitals brings, so the crystal may be unstable against one.", "Through its 6 Se, Tl1 shares faces with 2 Tl, edges with 8 Tl and 1 B, and corners with 8 Tl (Tl–Se–Tl 113 to 172°) and 4 B. Through its 6 Se, Tl2 shares faces with 2 Tl, edges with 6 Tl and 2 B, and corners with 11 Tl (Tl–Se–Tl 67 to 172°) and 2 B. Through its 3 Se, B shares edges with 5 Tl, and corners with 8 Tl.", "The formation energy is relative to hcp Tl, α-rhombohedral B and trigonal Se.", "No moments survive from a start with parallel spins.", "The band gap is indirect, from a point near k = (0.15, 0, −0.43) to a point near k = (0.43, 0, −0.56). The least direct gap lies at the zone-boundary point k = (0, 0, 0.5). Here k is in the reciprocal axes of the conventional cell."]}, "run_times": {"relaxation_and_ground_state": ["Our DFT code, r²SCAN+rVV10 single point, 3 runs (14 atoms): from 13 s (18 k-points) to 26 s (24 k-points, spin-polarised) on 4 vCPUs (AMD EPYC), summing to 64 s.", "Our DFT code, r²SCAN+rVV10 relaxation, 4 runs (14 atoms): from 9 s (18 k-points, 4 steps) to 16 s (24 k-points, 9 steps) on 16 vCPUs (AMD EPYC), summing to 46 s.", "Our DFT code, r²SCAN+rVV10 single point with band energies, 3 runs (14 atoms, 24 k-points): from 9 s (bands at 60 k-points) to 14 s (bands at 78 k-points) on 16 vCPUs (AMD EPYC), summing to 35 s.", "Our DFT code, r²SCAN+rVV10+SOC single point with band energies, 2 runs (14 atoms, 18 k-points): 17 s (bands at 15 k-points) and 27 s (with a search for the band edges over many further k-points) on 16 vCPUs (AMD EPYC).", "Together these used 38 vCPU-minutes."]}}